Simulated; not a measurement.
{"formula": "Sc4PdGa2Al", "space_group": "R-3m", "property": "plasma frequency and Fermi velocity", "method": {"name": "r²SCAN", "program": "The DFT code and BoltzTraP2 26.3.1", "known_error": "In our tests on 28 metals, its plasma frequencies missed the measured ones by 13% in the median and were mostly too high, most of all in the magnets Fe and FeSn, at 1.7 and 2.6 times the measured."}, "notes": ["BoltzTraP2 interpolated the bands from 144 irreducible k-points. The sums over the Fermi surface are at 300 K, without spin–orbit coupling. The plasma frequency is Drude's, unscreened. All electrons are taken to have one mean free path λ, which isn't calculated. Correlations that make electrons heavier are left out."], "values": {"plasma_frequency_eV": 3.37, "rms_fermi_velocity_1e5_m_per_s": 3.99, "resistivity_times_mean_free_path_1e-16_ohm_m2": 18.5, "lowest_plasma_frequency_eV": 3.28, "highest_plasma_frequency_eV": 3.42, "resistivity_times_mean_free_path_along_best_axis_1e-16_ohm_m2": 18.0, "resistivity_times_mean_free_path_along_worst_axis_1e-16_ohm_m2": 19.7}, "structure": {"cell": {"a": 4.727, "c": 23.198}, "sites": [["Sc", "6c", 0, 0, 0.1219], ["Sc", "6c", 0, 0, 0.3725], ["Pd", "3a", 0, 0, 0], ["Ga", "6c", 0, 0, 0.2491], ["Al", "3b", 0, 0, 0.5]], "relaxed_in": "r²SCAN", "starting_structure": "a calculated one from the Alexandria database"}, "ground_state": {"method": "r²SCAN", "program": "dft", "energy_above_hull_meV_per_atom": 80, "magnetic_order": "none"}, "notes_on_the_results": {"notes": ["The plasma frequency is 3.42 eV in the ab plane and 3.28 along c, with a root mean square of 3.37. On their own k-mesh, these sums have 0.51 states per eV and atom at the Fermi level.", "The resistivity times λ is 18.0 × 10⁻¹⁶ Ω m² in the ab plane and 19.7 along c, with a harmonic mean of 18.5."]}, "run_times": {"this_property": ["r²SCAN single point with band energies, 2 runs (8 atoms, 338 k-points): 18 s (bands at 58 k-points) and 25 s (bands at 144 k-points) on 4 vCPUs (Intel Xeon).", "r²SCAN single point with band energies (8 atoms, 338 k-points, bands at 320 k-points): 10 s on 16 vCPUs (AMD EPYC).", "BoltzTraP2, band interpolation and Boltzmann transport, 2 runs (8 atoms, 6 bands): 4 s (58 irreducible k-points) and 5 s (144 irreducible k-points) on 4 vCPUs (AMD EPYC).", "Together these used 6.1 vCPU-minutes."]}}